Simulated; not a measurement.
{"formula": "Rh7Pt4Ga", "space_group": "P-1", "property": "electric field gradients and quadrupole couplings", "method": {"name": "r²SCAN", "program": "dft", "known_error": "These runs use's own PAW data, which differ from the ground state's."}, "notes": ["The gradients are for atoms at rest. Vzz is the tensor's principal value of largest size. A coupling is the size of eQVzz/h, for the isotope's tabulated quadrupole moment Q (Stone, IAEA, INDC(NDS)-0833, 2021). A site's number counts its element's sites in the structure's order.", "Spin–orbit coupling is left out, which can move the gradients at and beside Pt. In our tests it moved some heavy elements' by next to nothing, and Bi's in Bi₂Se₃ by over half."], "caution": "Some of these results are doubtful; see the notes after them.", "structure": {"cell": {"a": 4.709, "b": 5.436, "c": 7.212, "alpha": 100.75, "beta": 96.24, "gamma": 106.85}, "sites": [["Rh", "1a", 0, 0, 0], ["Rh", "2i", 0.0024, 0.6678, 0.6706], ["Rh", "2i", 0.4969, 0.4123, 0.1621], ["Rh", "2i", 0.4965, 0.9142, 0.1589], ["Pt", "2i", 0.0039, 0.1725, 0.6769], ["Pt", "2i", 0.5001, 0.7485, 0.5009], ["Ga", "1c", 0, 0.5, 0]], "relaxed_in": "r²SCAN", "starting_structure": "a calculated one from the Alexandria database"}, "values": {"sites": {"Rh1": {"Vzz_1e21_V_per_m2": 4.08, "asymmetry": 0.75}, "Rh2": {"Vzz_1e21_V_per_m2": -2.48, "asymmetry": 0.94}, "Rh3": {"Vzz_1e21_V_per_m2": 2.65, "asymmetry": 0.55}, "Rh4": {"Vzz_1e21_V_per_m2": 2.27, "asymmetry": 0.99}, "Pt1": {"Vzz_1e21_V_per_m2": 2.65, "asymmetry": 0.66, "Vzz_axis": "at 74° to its shortest bond (to Ga)"}, "Pt2": {"Vzz_1e21_V_per_m2": 2.56, "asymmetry": 0.75, "Vzz_axis": "along its bonds to Pt and Rh"}, "Ga": {"Vzz_1e21_V_per_m2": 0.56, "asymmetry": 0.64, "isotope": "69Ga", "quadrupole_coupling_size_MHz": 2.32, "highest_NQR_line_MHz": 1.24}}}, "ground_state": {"method": "r²SCAN", "program": "dft", "energy_above_hull_meV_per_atom": 26, "magnetic_order": "none"}, "notes_on_the_results": {"notes": ["By Löwdin's projections in the DFT code, Pt1's d orbitals hold 8.89 electrons, and dxy + dx²−y² − (dxz + dyz)/2 − dz² is +0.05, with z along the axis of Vzz; Pt2's d orbitals hold 8.87 electrons, and dxy + dx²−y² − (dxz + dyz)/2 − dz² is +0.02, with z along the axis of Vzz. These counts move charge from anions to cations, so they compare only between sites with like neighbours, and to about 0.03 electron. A positive imbalance makes Vzz more positive, but uneven p orbitals, which aren't counted, often outweigh it.", "The gradient at Pt1 and Pt2 is what is left of large parts that cancel.", "At Rh1, Rh2, Rh3, Rh4 and Ga, a coarser mesh of k-points may change the gradient by up to a quarter, or by 0.04 × 10²¹ V/m² where it is small.", "We haven't compared a gradient at Pt1 and Pt2 with measurement, so the known error doesn't cover it.", "Where the asymmetry is near 1, Vzz's sign and axis say little."]}, "run_times": {"this_property": ["r²SCAN single point with electric field gradients (12 atoms, 1,120 k-points): 2.3 min on 16 vCPUs (Intel Xeon).", "r²SCAN single point with electric field gradients on a coarser k-mesh as a check (12 atoms, 528 k-points): 34 s on 16 vCPUs (Intel Xeon).", "r²SCAN single point (12 atoms, 528 k-points): 54 s on 16 vCPUs (Intel Xeon).", "Together these used 60 vCPU-minutes."]}}